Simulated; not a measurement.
{"conductor": "TiSi (FeB type)", "space_group": "Pnma", "grain_boundary": "asymmetric 56° boundary (5 -1 2)/(2 -1 -1)", "series": ["Asymmetric high-angle grain boundaries in TiSi (FeB type)"], "method_of_the_energies": "Plane-wave PAW DFT in our DFT code, at 0 K, without vibrations or spin–orbit coupling. The periodic cell has 232 atoms, and two boundaries about 16 Å apart, which an inversion makes alike. r²SCAN relaxed its atoms (to 0.015 eV/Å, on a coarser mesh, and without the program's test for saddles) and its third vector. The energies are single points on a mesh of 18 k-points in the whole zone, in a single layer along the normal, with a Gaussian smearing of 0.15 eV extrapolated to none, and with the search for lower electronic states on. Those in PBEsol and RPBE are on r²SCAN's structures, scaled evenly to each method's own bulk volume. The plane waves fade out smoothly around 450 eV in r²SCAN, 450 eV in PBEsol and 450 eV in RPBE. The boundary's energy is the excess over the perfect crystal, strained as each grain is, on the same k-points in the plane, so that much of their error cancels.", "method_of_the_resistance": "Landauer transmission at zero bias between two semi-infinite perfect crystals, from plane-wave PAW DFT in our DFT code, in r²SCAN, PBEsol and LAK (the meta-GGA of Lebeda, Aschebrock and Kümmel), all on one structure. The junction's potential comes from a slab of 336 atoms, with about 15 Å or more of each crystal, k-points that span 38 Å or more, a Gaussian smearing of 0.1 eV and no search for lower electronic states. Each crystal's potential comes from a bulk run of its own. The plane waves fade out smoothly around 360 eV in r²SCAN, 330 eV in PBEsol and 570 eV in LAK. The conductance per area, G, is averaged over the electrons' energies at 300 K, with the atoms at rest, and is summed over 50 inequivalent k-points in r²SCAN, on a fixed mesh of 12×8. With G₁ and G₂ the perfect crystals' ballistic conductances, the specific resistance is 1/G − (1/G₁ + 1/G₂)/2, a formula that takes the arriving electrons' directions to be randomised. 1 fΩ m² is 10⁻¹⁵ Ω m². The junction is one boundary of the periodic cell, cut midway to the next on each side, and not relaxed again. The program's second, refined self-consistent run was left out.", "structure_found_by": "Learned potentials only proposed the structures. 4 independent searches, and one more from their best, made 10,245 trials on the learned PET-MAD-XS, many with annealing, that varied the grains' slide and the boundary's number of atoms, and exchanged unlike atoms, at the crystal's own composition. The learned PET-MAD ranked the best, and another learned potential annealed the lowest again. r²SCAN relaxed 15 candidates, and this is the lowest that ended soundly, as the relaxation's mesh ranked them. No larger repeat was tried, and the search kept the boundary to a layer about 10 Å thick.", "tests": "These tests began from our usual meshes, which have a single layer of k-points along the normal. We tested one randomly drawn high-angle boundary in each of nine conductors, in r²SCAN. Grains about 1.7 times as thick changed the energy by at most 3%. Outside MoSi2, they changed the resistance by 4% in Cu and by under 2% in the rest. In six, 18 Å of each crystal in place of 11, and a finer sum over k-points, each changed the resistance by under 1%. MoSi2's changed by 7% with a longer slab and by 2% with a finer sum. Searches twice as long, from other seeds, changed the energy by at most 1.9% for eight boundaries in elemental metals and eight in compounds, but two of their resistances by 5 and 9%. For one boundary each in CoAl, RhAl, IrAl, NiSi and NiSi2, 22 Å of each crystal in place of 15 changed the resistance by at most 0.4%, though a crystal's potential had strayed by up to 0.5 eV. On 15 ordered grain boundaries in 11 conductors, 25 Å of each crystal in the slab changed the resistance by at most 0.5%. As a second code, SIESTA with TBtrans repeated 21 of our smaller general boundaries and faults in PBEsol, on the same structures and by the same formula. Of those, 9 had guests, and all were drawn at random. Our DFT code's whole resistance differed from SIESTA's by a median 0.9%, and by at most 19%.", "lab_check": "We found no usable measurement of the resistance of a boundary or fault in such a compound. On elemental metals' clean boundaries this method missed its lab check, as in earlier studies, since real polycrystals resisted up to several times as much. These energies haven't been compared with measurements.", "geometry": {"chosen": "At random, from the boundaries with unlike planes on the two sides that fit a small periodic cell, are turned by over 15° and lie over 10° from a symmetric one. It stands for a general boundary, but isn't a draw from a real film's.", "lower grain": {"plane": "(5 -1 2)", "along_x": "[0 -2 -1]"}, "upper grain": {"plane": "(2 -1 -1)", "along_x": "[-1 -1 -1]"}, "disorientation_deg": 56, "that_smallest_equivalent_rotation's_axis_from_the_boundary's_normal_deg": 89, "largest_strain_of_either_grain_in_the_plane_percent": 0.91, "r²SCAN_lattice_constants_A": [6.506, 3.631, 4.99]}, "doubts": ["Some of these results are doubtful; see the notes after them."], "energy_J_m2": {"r²SCAN": 1.59, "PBEsol": 1.58, "RPBE": 1.41}, "resistance": {"r²SCAN": {"specific_resistance_fOhm_m2": 6.0, "conductance_per_fOhm_m2": 0.09859, "perfect_crystal's_ballistic_conductance_per_fOhm_m2": {"lower grain": 0.241, "upper grain": 0.242}, "percent_of_channels_reflected": {"lower grain": 59.1, "upper grain": 59.2}, "percent_that_must_reflect_for_want_of_a_channel_at_the_same_wavevector_of_this_cell": {"lower grain": 18.0, "upper grain": 19.0}, "change_in_the_resistance_on_every_other_k_point_percent": 5.6}, "PBEsol": {"specific_resistance_fOhm_m2": 5.67, "conductance_per_fOhm_m2": 0.1036, "perfect_crystal's_ballistic_conductance_per_fOhm_m2": 0.251, "percent_of_channels_reflected": 58.7, "percent_that_must_reflect_for_want_of_a_channel_at_the_same_wavevector_of_this_cell": 17.0, "change_in_the_resistance_on_every_other_k_point_percent": 4.0}, "LAK": {"specific_resistance_fOhm_m2": 6.19, "conductance_per_fOhm_m2": 0.09612, "perfect_crystal's_ballistic_conductance_per_fOhm_m2": 0.237, "percent_of_channels_reflected": 59.5, "percent_that_must_reflect_for_want_of_a_channel_at_the_same_wavevector_of_this_cell": 18.5, "change_in_the_resistance_on_every_other_k_point_percent": 5.2}}, "its_range_across_methods_as_percent_of_their_mean": 8.7, "resistivity_that_one_such_boundary_across_a_line_every_10_nm_would_add_uOhm_cm": {"r²SCAN": 60.0, "PBEsol": 56.7, "LAK": 61.9}, "resistance_over_that_of_a_wall_that_scatters_every_electron_at_random": {"r²SCAN": 1.4, "PBEsol": 1.4, "LAK": 1.5}, "copper_by_the_same_methods": {"of": "the mean of six asymmetric high-angle grain boundaries", "specific_resistance_fOhm_m2": {"r²SCAN": 0.185, "PBEsol": 0.184, "LAK": 0.19}, "this_one's_over_that": {"r²SCAN": 32, "PBEsol": 31, "LAK": 33}}, "another_form_of_this_boundary": {"about": "In r²SCAN, the highest form on which one of the searches ended, as the relaxation's mesh ranked them.", "energy_J_m2": 1.64, "specific_resistance_fOhm_m2": 5.92}, "the_boundary": {"about": "In r²SCAN, against the perfect crystal with as many atoms. An atom is disturbed if its dozen or so nearest neighbours lie, as a root mean square, over 0.24 Å from their places on either side, where one of the wrong element counts as missing.", "repeat's_area_A2": 107.7, "excess_volume_A3_per_A2": 0.22, "disturbed_atoms_per_nm2": 39.0, "thickness_of_their_layer_A": 6.2, "change_in_pairs_within_2.97_A_per_nm2": {"Si–Si": 0.9, "Si–Ti": -10.2, "Ti–Ti": 4.6}, "shortest_distances_A": {"Si–Si": {"here": 2.25, "in_the_bulk": 2.39}, "Si–Ti": {"here": 2.4, "in_the_bulk": 2.56}, "Ti–Ti": {"here": 2.83, "in_the_bulk": 3.19}}, "roomiest_hole's_distance_to_its_atoms_A": {"here": 2.22, "in_the_bulk": 2.04}}, "structure": {"repeat_in_the_plane_A": [[8.8894, 0.0, 0.0], [2.6345, 12.1149, 0.0]], "lower_crystal": {"fills_the_heights_below_A": 0.0, "vectors_A": [[-8.8894, 0.0, 0.0], [-2.6345, -12.1149, 0.0], [3.0263, -1.7323, 1.0972]], "atoms_A": [["Ti", 6.986, 2.353, -0.141], ["Ti", 4.74, 1.111, -2.054], ["Ti", 4.051, 1.997, 1.223], ["Ti", 7.675, 1.468, -3.417], ["Si", 5.61, 0.22, 0.197], ["Si", 6.116, 3.244, -2.392], ["Si", 5.509, 4.242, 0.814], ["Si", 6.217, -0.777, -3.008]]}, "atoms_between_A": [["Ti", 4.532, 9.767, 0.103], ["Ti", 1.023, 3.724, 0.156], ["Si", 5.613, 0.221, 0.192], ["Si", 9.04, 6.141, 0.273], ["Si", 5.509, 4.227, 0.834], ["Si", 8.932, 10.167, 0.861], ["Ti", 4.645, 6.647, 0.959], ["Ti", 1.128, 0.625, 0.992], ["Ti", 7.558, 8.028, 1.212], ["Ti", 4.068, 1.988, 1.264], ["Si", 2.38, 10.608, 1.268], ["Si", 3.175, 4.401, 1.389], ["Si", 3.078, 8.437, 1.949], ["Si", 8.546, 2.507, 1.969], ["Ti", 7.657, 4.915, 2.05], ["Ti", 6.79, 11.01, 2.06], ["Ti", 7.091, 0.268, 2.319], ["Ti", 1.692, 6.295, 2.32], ["Si", 5.413, 8.865, 2.361], ["Si", 6.232, 2.685, 2.539], ["Si", 2.675, 0.785, 3.055], ["Ti", 9.793, 9.259, 3.087], ["Si", 6.106, 6.674, 3.101], ["Ti", 1.814, 3.193, 3.213], ["Ti", 3.889, 10.666, 3.378], ["Ti", 4.711, 4.566, 3.42], ["Si", 8.405, 7.122, 3.432], ["Si", 0.35, 0.949, 3.654], ["Si", 8.379, 11.176, 4.104], ["Ti", 3.944, 7.515, 4.15], ["Si", 9.095, 4.957, 4.169], ["Ti", 4.828, 1.467, 4.281], ["Ti", 6.875, 8.91, 4.488], ["Si", 2.562, 5.357, 4.564], ["Ti", 7.783, 2.804, 4.681], ["Si", 6.06, 11.342, 4.702], ["Si", 2.46, 9.518, 5.084], ["Ti", 7.005, 5.802, 5.443], ["Ti", 9.86, 7.179, 5.455], ["Ti", 10.515, 11.858, 5.472], ["Si", 3.211, 3.186, 5.489], ["Si", 5.52, 3.707, 5.635], ["Si", 9.038, 9.539, 5.684], ["Ti", 1.877, 1.03, 5.742], ["Si", 5.517, 7.682, 6.283], ["Ti", 4.66, 10.1, 6.411], ["Ti", 1.031, 4.241, 6.429], ["Si", 6.258, 1.561, 6.467], ["Si", 3.222, 7.937, 6.493], ["Ti", 7.744, 11.347, 6.757], ["Ti", 3.946, 5.463, 6.82], ["Si", 8.695, 1.853, 7.159], ["Ti", 7.635, 8.429, 7.524], ["Ti", 10.498, 9.55, 7.753], ["Ti", 6.736, 3.8, 7.81], ["Si", 1.737, 6.907, 7.835], ["Si", 3.06, 0.044, 7.893], ["Si", 8.447, 5.946, 7.959], ["Si", 9.882, 12.026, 8.147], ["Si", 6.086, 6.282, 8.156], ["Ti", 2.166, 2.242, 8.54], ["Si", 9.051, 3.711, 8.707], ["Ti", 4.174, 7.95, 8.708], ["Ti", 5.125, 1.344, 8.731], ["Si", 5.674, 9.946, 8.772], ["Si", 4.222, 3.727, 8.793], ["Ti", 3.416, 11.522, 8.864], ["Ti", 2.196, 5.144, 9.399], ["Ti", 9.448, 7.694, 9.989], ["Ti", 8.056, 1.72, 9.997], ["Si", 7.593, 9.466, 10.011], ["Si", 6.065, 3.312, 10.241], ["Si", 2.568, 9.488, 10.307], ["Ti", 4.98, 5.629, 10.515], ["Ti", 6.307, 11.742, 10.564], ["Ti", 9.457, 11.074, 10.567], ["Ti", 7.994, 4.976, 10.681], ["Si", 1.554, 1.051, 10.695], ["Si", 2.929, 7.144, 10.754], ["Si", 1.154, 3.393, 10.765], ["Si", 6.929, 7.288, 10.891], ["Si", 5.602, 1.17, 11.149], ["Ti", 3.59, 2.8, 11.235], ["Ti", 4.946, 8.907, 11.255], ["Ti", 3.274, 11.309, 12.151], ["Ti", 1.958, 5.31, 12.277], ["Si", 8.829, 6.917, 12.357], ["Si", 7.571, 0.842, 12.395], ["Ti", 7.743, 9.215, 12.668], ["Ti", 6.434, 3.138, 12.779], ["Si", 2.68, 0.947, 12.792], ["Si", 4.028, 7.018, 12.793], ["Ti", 1.923, 8.525, 12.804], ["Si", 5.685, 10.721, 12.84], ["Si", 4.36, 4.636, 12.853], ["Ti", 0.586, 2.404, 12.953], ["Si", 9.686, 10.777, 13.176], ["Si", 8.377, 4.728, 13.236], ["Ti", 6.408, 6.344, 13.367], ["Ti", 5.072, 0.281, 13.448], ["Ti", 4.742, 8.876, 14.368], ["Ti", 3.415, 2.796, 14.423], ["Si", 2.745, 10.464, 14.535], ["Si", 1.414, 4.388, 14.595], ["Ti", 9.196, 6.685, 14.919], ["Ti", 7.879, 0.621, 14.939], ["Si", 6.782, 10.545, 14.946], ["Si", 5.466, 4.5, 14.952], ["Si", 7.127, 8.185, 14.99], ["Ti", 3.373, 5.98, 15.042], ["Si", 5.8, 2.127, 15.059], ["Ti", 4.701, 12.038, 15.067], ["Si", 2.258, 8.275, 15.367], ["Si", 0.942, 2.203, 15.461], ["Ti", 9.168, 9.887, 15.565], ["Ti", 7.84, 3.809, 15.593]], "upper_crystal": {"fills_the_heights_above_A": 16.079, "vectors_A": [[1.3172, 6.0574, 0.0], [-8.8894, 0.0, 0.0], [1.4533, -2.516, 2.1798]], "atoms_A": [["Ti", 7.642, 3.824, 18.754], ["Ti", 7.844, 3.818, 15.583], ["Ti", 4.835, 3.471, 17.229], ["Ti", 10.651, 4.172, 17.109], ["Si", 6.915, 1.977, 17.13], ["Si", 8.572, 5.666, 17.207], ["Si", 5.655, 5.428, 18.927], ["Si", 9.831, 2.214, 15.411]]}}, "notes_on_the_results": {"doubts": ["Fewer than two of the independent searches ended on a form that r²SCAN puts within 0.03 J/m² of this one, so a lower one may well exist."]}, "run_times": ["r²SCAN relaxation of the bulk, in our DFT code (8 atoms): 14 s on one H100.", "r²SCAN relaxation of the two strained crystals, in our DFT code (8 atoms): 58 s on one H100.", "search for the boundary's low forms, on the learned potentials PET-MAD-XS and PET-MAD, 5 runs: 5,461 to 5,508 s each on 32 vCPUs (AMD EPYC).", "anneals by molecular dynamics, and relaxations with a learned potential, and not DFT, 3 runs (224 to 240 atoms): 570 to 675 s each on one shared H100.", "r²SCAN relaxation of a form of the boundary, in our DFT code, 15 runs (216 to 244 atoms): 12 to 28 s each on one H100.", "r²SCAN single points of the grains' perfect crystals, in our DFT code, 2 runs (8 atoms): 10 to 16 s each on one H100.", "r²SCAN single point of the bicrystal, in our DFT code, 2 runs (224 to 232 atoms): 79 to 94 s each on one H100.", "PBEsol relaxation of the bulk, in our DFT code (8 atoms): 16 s on one H100.", "PBEsol single point of the bicrystal, in our DFT code (232 atoms): 92 s on one H100.", "PBEsol single points of the grains' perfect crystals, in our DFT code (8 atoms): 12 s on one H100.", "RPBE relaxation of the bulk, in our DFT code (8 atoms): 15 s on one H100.", "RPBE single point of the bicrystal, in our DFT code (232 atoms): 50 s on one H100.", "RPBE single points of the grains' perfect crystals, in our DFT code (8 atoms): 12 s on one H100.", "r²SCAN transmission in our DFT code, 2 runs (332 to 336 atoms): 165 to 177 s each on one H100.", "PBEsol transmission in our DFT code (336 atoms): 141 s on one H100.", "LAK transmission in our DFT code (336 atoms): 263 s on one H100."]}